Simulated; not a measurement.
{"formula": "Y2NiRh", "space_group": "P4/mmm", "property": "orbital make-up of the electronic states", "method": {"name": "r²SCAN, with Löwdin's projections of the states", "program": "our DFT code", "known_error": "In our tests on 61 crystals, our DFT code and VASP agreed within 0.05 eV on a centre and 1 point on a share nine times in ten, but another choice of orbitals often changes a share by 10 to 60% of itself, and typically moves a centre by 0.1 eV, or by 0.3 for an early metal's d and 0.7 for a metal's p."}, "notes": ["Our DFT code projects the states on free atoms' orbitals, made orthogonal by Löwdin's method, and our own script averages over energy, so counts and shares are approximate.", "A shell's centre is the mean energy of the middle 80% of its filled states, over all its element's atoms, and its marks are the means around their 10% and 90% points. Its count includes its share of the bonds, so a formally empty shell has one too.", "Energies are from the Fermi level, and states are counted down to −12 eV, or −17 for Y 4d. A shell may have gaps between its marks, so its centre is a mean and needn't be a level. Weight in a distant band can pull a mark far out, and the centre too.", "Densities of states are of both spins, and are converged to about 5%, except beside narrow peaks and in dips. Those at the Fermi level are averaged over about 0.1 eV, so beside a steep edge they take in its tail.", "The rest of the states lies in shells that aren't named, such as most elements' outer s, or in no orbital, as between the atoms. Most metals' empty p shells aren't projected on, so their neighbours' counts and shares take in part of that weight.", "The d shell of Y is wide enough to take in part of the neighbours' states, so its weight in the filled states and at the Fermi level can be too high."], "values": {"filled_shells": {"Y 4d": {"electrons_per_atom": 2.1, "centre_eV": -2.35, "lower_mark_eV": -3.7, "upper_mark_eV": -0.6}, "Ni 3d": {"electrons_per_atom": 8.9, "centre_eV": -1.72, "lower_mark_eV": -2.5, "upper_mark_eV": -1.0}, "Rh 4d": {"electrons_per_atom": 8.4, "centre_eV": -2.52, "lower_mark_eV": -3.4, "upper_mark_eV": -1.4}}, "states_at_the_fermi_level_per_eV_per_atom": 0.56, "mean_states_per_eV_per_atom_in_ranges_from_the_fermi_level": {"−1.5 to 0 eV": 0.77, "−0.3 to 0 eV": 0.56, "0 to 0.3 eV": 0.59, "0 to 1.5 eV": 0.72}, "shares_at_the_fermi_level_percent": {"Y 4d": 39, "Ni 3d": 23, "Rh 4d": 17, "the rest": 21}, "states_at_the_fermi_level_per_eV_per_atom_of_its_element": {"Y 4d": 0.44, "Ni 3d": 0.51, "Rh 4d": 0.38}}, "structure": {"cell": {"a": 4.807, "c": 3.393}, "sites": [["Y", "2e", 0, 0.5, 0.5], ["Ni", "1a", 0, 0, 0], ["Rh", "1c", 0.5, 0.5, 0]], "relaxed_in": "r²SCAN", "starting_structure": "a calculated one from the Alexandria database"}, "ground_state": {"method": "r²SCAN", "program": "our DFT code", "energy_above_hull_meV_per_atom": 38, "magnetic_order": "none"}, "notes_on_the_results": {"notes": ["Within 1.5 eV of the Fermi level the density of states, per eV and atom and averaged over about 0.1 eV, is highest (3.04) at the lower end of that range. Within 1.5 eV of the Fermi level it is lowest (0.49) at −0.75 eV.", "The remaining notes are on the crystal's structure and ground state.", "Another structure of this formula, one from Alexandria in space group P2_1/m, lies 28 meV per atom below the crystal."]}, "run_times": {"this_property": ["Our DFT code, r²SCAN single point with density of states (4 atoms, 704 k-points, 3,724-point k-mesh for the density of states): 47 s on 4 vCPUs (Intel Xeon)."]}}